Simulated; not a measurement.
{"formula": "Ca2YAg9", "space_group": "R-3m", "property": "orbital make-up of the electronic states", "method": {"name": "r²SCAN, with Löwdin's projections of the states", "program": "our DFT code", "known_error": "In our tests on 61 crystals, our DFT code and VASP agreed within 0.05 eV on a centre and 1 point on a share nine times in ten, but another choice of orbitals often changes a share by 10 to 60% of itself, and typically moves a centre by 0.1 eV, or by 0.3 for an early metal's d and 0.7 for a metal's p."}, "notes": ["Our DFT code projects the states on free atoms' orbitals, made orthogonal by Löwdin's method, and our own script averages over energy, so counts and shares are approximate.", "A shell's centre is the mean energy of the middle 80% of its filled states, over all its element's atoms, and its marks are the means around their 10% and 90% points. Its count includes its share of the bonds, so a formally empty shell has one too.", "Energies are from the Fermi level, and states are counted down to −12 eV, or −17 for Y 4d. A shell may have gaps between its marks, so its centre is a mean and needn't be a level. Weight in a distant band can pull a mark far out, and the centre too.", "Densities of states are of both spins, and are converged to about 5%, except beside narrow peaks and in dips. Those at the Fermi level are averaged over about 0.1 eV, so beside a steep edge they take in its tail.", "The empty d shell of Ca is projected on for the shares, and not for the counts.", "The d shells of Ca and Y are wide enough to take in part of the neighbours' states, so their weight in the filled states and at the Fermi level can be too high."], "caution": "Some of these results are doubtful; see the notes after them.", "structure": {"cell": {"a": 5.587, "c": 27.966}, "sites": [["Ca", "6c", 0, 0, 0.1407], ["Y", "3a", 0, 0, 0], ["Ag", "3b", 0, 0, 0.5], ["Ag", "6c", 0, 0, 0.3329], ["Ag", "18h", 0.1658, 0.8342, 0.2501]], "relaxed_in": "r²SCAN", "starting_structure": "a calculated one from the Alexandria database"}, "values": {"filled_shells": {"Y 4d": {"electrons_per_atom": 1.9, "centre_eV": -2.12, "lower_mark_eV": -5.6, "upper_mark_eV": -0.2}, "Ag 4d": {"electrons_per_atom": 9.9, "centre_eV": -5.02, "lower_mark_eV": -6.2, "upper_mark_eV": -3.8}}, "states_at_the_fermi_level_per_eV_per_atom": 0.49, "mean_states_per_eV_per_atom_in_ranges_from_the_fermi_level": {"−1.5 to 0 eV": 0.34, "−0.3 to 0 eV": 0.39, "0 to 0.3 eV": 0.63, "0 to 1.5 eV": 0.59}, "shares_at_the_fermi_level_percent": {"Y 4d": 22, "Ca 3d": 18, "Ag 4d": 8, "the rest": 52}, "states_at_the_fermi_level_per_eV_per_atom_of_its_element": {"Ca 3d": 0.53, "Y 4d": 1.31, "Ag 4d": 0.051}}, "ground_state": {"method": "r²SCAN", "program": "our DFT code", "energy_above_hull_meV_per_atom": 57, "magnetic_order": "none"}, "notes_on_the_results": {"notes": ["Within 1.5 eV of the Fermi level the density of states, per eV and atom and averaged over about 0.1 eV, is highest (0.69) at the upper end of that range. Within 1.5 eV of the Fermi level it is lowest (0.25) at −1.35 eV.", "The rest of the states lies in shells that aren't named, such as most elements' outer s, or in no orbital, as between the atoms. At the Fermi level it is so large that the named shells are a poor description. Most metals' empty p shells aren't projected on, so their neighbours' counts and shares take in part of that weight."]}, "run_times": {"this_property": ["Our DFT code, r²SCAN single point with density of states, 2 runs (12 atoms, 8×8×8 k-mesh, 14×14×14 k-mesh for the density of states): 74 to 75 s each on 16 vCPUs (Intel Xeon).", "Of these, the runs added for the analysis of the shells (methods run: r²SCAN) used 20 vCPU-minutes.", "Of these, the runs added for the analysis of the Fermi level (methods run: r²SCAN) used 20 vCPU-minutes.", "A calculation may also rest on runs that weren't added for it."]}}